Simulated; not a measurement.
{"property": "adsorption energy", "adsorbate": "CO", "adsorbate_name": "carbon monoxide", "adsorbate_formula": "CO", "surface": "θ-TaN(0001), with a full layer of NH in the places of the next N", "series": ["Adsorption of light diatomic gases on θ-TaN(0001), with a full layer of NH in the places of the next N, changing the molecule", "Adsorption of CO on NHx-ended nitrides, changing the nitride"], "definition": "The energy of the slab with one adsorbate, less those of the relaxed clean slab and the free adsorbate, so that a negative one means binding. It has no zero-point, thermal or spin–orbit term.", "method": "Plane-wave PAW DFT, with a dipole correction and Gaussian smearing of 0.2 eV, extrapolated to none. r²SCAN+rVV10 relaxed the slabs at a cutoff of 570 eV with a shifted 2×2 mesh, and their energies are single points with a shifted 3×3 mesh. rev-vdW-DF2, vdW-DF2 and RPBE each relaxed the lowest structure and its references again, with no search of its own (so a looser form may be lower in it) and with the slab scaled to its own lattice, at 510 eV (570 for vdW-DF2). The free adsorbate is in a box, at Γ with 0.01 eV of smearing. The DFT code's cutoffs are the middle of a smooth edge, and its single points have its search for lower electronic states. The slab's runs have no spin.", "slab": "The slab was cut from the bulk crystal, with 7 atomic layers, and Ta outermost on both sides. The lowest 3 are held at the bulk's places. Its cell has 48 Ta, 48 N and 12 H, and one adsorbate on one side, which is 1.12 per nm².", "search": "The learned potential PET-MAD with D3 and another learned potential proposed poses from 208 starts and 24 further moves. DFT took a few steps in 10 trials, and went on to relax 2. The search was for the whole molecule, and didn't look for its reactions, whose products may lie much lower. Starts were put in contact, so a barrier may lie between the gas and a structure here.", "known_errors": "This sort of face wasn't checked against measurements. On others r²SCAN+rVV10 mostly bound small adsorbates too strongly, with mean errors of 23% for atoms, radicals and CO on bare metals, 31% for other molecules there and 41% on bare conducting compounds. Against the RPA on its own structures, on Cu, Ru, Mo and TiN, r²SCAN+rVV10 bound molecules more strongly by 0.42 eV on average (44%, in 38 cases), and atoms and radicals by 0.45 eV (12%, in 17). rev-vdW-DF2 did so by 21% and 13%. In 70 random cases, two searches that were at least as thorough as this one differed by over 0.05 eV in five (by up to 1.2 eV, or about 50%), and in a sixth only one of them found a minimum with the molecule whole. So a lower structure is missed in a few per cent or more. In 25 cases, 1.3 to 2 times the area moved the energy by 0.02 eV on average (1%), and 0.19 at most. On ten metallic faces two more held layers moved CO's and O's energies by 0.06 eV on average (2%), and by 0.13 at most.", "notes": ["θ-TaN has the structure of WC, and isn't the usual hexagonal phase, ε. Barrier films are mostly cubic or amorphous. The full, ordered layer is an idealised ending."], "adsorption_energy_eV": {"r²SCAN+rVV10": -0.97, "rev-vdW-DF2": -0.69, "vdW-DF2": -0.17, "RPBE": -0.19}, "agreement": "The 4 functionals agree on the sign. They span 0.80 eV, or 82% of r²SCAN+rVV10's value.", "in_r²SCAN+rVV10": {"geometry": {"about": "A bond here is a distance within 0.4 Å of the sum of two covalent radii, or 0.3 Å with H.", "binding": "Its C is bonded to 1 N of the surface. Within the slab 1 N–H bond opened and 1 N–H bond formed.", "bonds_to_the_surface": {"adsorbate C to surface N (which had bonds to 1 H and 3 Ta)": {"ang": [1.22], "bond_index_ICOBI": [1.79]}}, "height_of_its_lowest_C_over_the_outermost_N_ang": 1.29, "its_most_changed_bonds_free_and_adsorbed_ang": {"C–O": [[1.126, 1.168]]}, "largest_move_in_the_slab_but_for_H_ang": {"N": 0.25}, "shortest_distance_to_its_periodic_images_ang": 9.88}, "parts_of_the_energy_eV": {"straining_the_slab": 2.31, "straining_the_adsorbate": 0.1, "joining_the_two_in_those_shapes": -3.38}, "rVV10's_term_within_the_whole_eV": -0.17, "bader_charges_e": {"net_on_the_adsorbate's_atoms": 0.85, "at_its_closest_bonds_before_and_after": {"adsorbate C": [1.21, 2.04], "surface N (which had bonds to 1 H and 3 Ta)": [-1.43, -1.59]}}, "dipole_of_the_free_adsorbate_debye": 0.18, "work_function_clean_and_covered_eV": [2.97, 3.17], "vibrations": {"about": "Harmonic and unscaled. The slab is fixed but for atoms bonded to the adsorbate (unless 6.5 or more times as heavy as their partner), so some modes are partly the slab's. The zero-point change is with all of it fixed. The adsorbed list has only modes with over 12% of their kinetic energy on the adsorbate. Modes against the surface are rough, and those under 100 cm⁻¹ aren't listed.", "free_per_cm": [2196], "adsorbed_per_cm": [2268, 1325, 619, 571, 385, 363, 269], "change_of_zero_point_energy_on_adsorption_eV": 0.12}, "other_relaxed_structures": [{"binding": "No atom of it is within bonding distance of the surface, and it has no ordinary hydrogen bond.", "energy_from_the_same_zero_eV": -0.14}], "structure": {"about": "In Å, from the slab's nearest atom, with z along the outward normal.", "cell_ang": [[10.15, 0.0, 0.0], [-5.075, 8.79, 0.0], [0.0, 0.0, 28.0]], "adsorbate": ["C 0.30 -0.23 1.16", "O 0.57 -0.46 2.27"], "nearest_atoms_of_the_slab": ["N 0.00 0.00 0.00", "H 2.60 -1.50 0.85", "H -0.01 -2.99 0.85", "H 2.59 1.46 0.85", "N 2.55 -1.49 -0.16", "Ta 1.73 -0.02 -1.41", "N 0.00 -2.95 -0.16", "Ta -0.86 -1.50 -1.40", "H -2.61 0.67 0.67", "N 2.55 1.44 -0.16", "H -2.57 -1.60 0.86", "H 0.04 2.94 0.85", "Ta -0.83 1.46 -1.40", "N -2.54 -1.48 -0.15", "N -2.43 1.47 0.06", "N 0.02 2.92 -0.16", "H -2.49 2.28 0.67"]}}, "as_the_other_functionals_relaxed_it": {"rev-vdW-DF2": {"lattice_longer_by_percent": 0.3, "bond_from_its_C_to_N_ang": 1.23}, "vdW-DF2": {"lattice_longer_by_percent": 2.7, "bond_from_its_C_to_N_ang": 1.22}, "RPBE": {"lattice_longer_by_percent": 1.2, "bond_from_its_C_to_N_ang": 1.23}}, "orbital_levels_from_the_vacuum_eV": {"about": "An empty level within 1.2 eV of the vacuum is left out.", "r²SCAN+rVV10": {"free_adsorbate": {"highest_filled": -9.43, "lowest_empty": -1.61}}}, "runs_below": "They are those on the slab with its adsorbate, and any that ran out of memory. The references' had like inputs, and are left out with their warnings. The first steps were stopped after six on purpose, which the DFT code can call a failure.", "run_times": ["relaxations with a learned potential, and not DFT (110 atoms): 32 s on one shared H100.", "search for poses with the learned potential PET-MAD-S 1.6.0 and D3 (110 atoms): 794 s on 16 vCPUs (AMD EPYC).", "r²SCAN+rVV10 first steps from several poses in the DFT code, 3 runs (110 atoms): 881 to 1,791 s each on 8 vCPUs (AMD EPYC, Intel Xeon).", "r²SCAN+rVV10 relaxation (110 atoms): 151 s on 8 vCPUs (AMD EPYC).", "r²SCAN+rVV10 forces at displaced structures, for vibrations, in the DFT code (110 atoms): 2,109 s on 8 vCPUs (AMD EPYC).", "run in the DFT code that needed more memory, 2 runs: 850 to 1,082 s each on 8 vCPUs (AMD EPYC).", "r²SCAN+rVV10 single point (110 atoms): 1,589 s on 16 vCPUs (Intel Xeon).", "r²SCAN+rVV10 single point (110 atoms): 743 s on 8 vCPUs (AMD EPYC).", "rev-vdW-DF2 relaxation (110 atoms): 293 s on 8 vCPUs (AMD EPYC).", "rev-vdW-DF2 single point (110 atoms): 208 s on 8 vCPUs (AMD EPYC).", "vdW-DF2 relaxation (110 atoms): 651 s on 8 vCPUs (AMD EPYC).", "vdW-DF2 single point (110 atoms): 323 s on 8 vCPUs (AMD EPYC).", "RPBE relaxation (110 atoms): 292 s on 8 vCPUs (AMD EPYC).", "RPBE single point (110 atoms): 222 s on 8 vCPUs (AMD EPYC)."]}